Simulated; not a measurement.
{"formula": "SrFe2(PO4)2", "space_group": "P2_1/c", "property": "refractive index and optical absorption", "method": {"name": "r²SCAN+U by independent particles, moved to HSE06's gap, without excitons, local fields, phonons or spin–orbit coupling", "program": "dft", "known_error": "We have no test on magnets, and in our tests on 54 other crystals with direct gaps over 1.2 eV, it missed the refractive index measured below the gap by 3% on average."}, "notes": ["In a magnet one shift for all transitions is crude, and those within an ion's own shell, which colour many such crystals, are missing.", "The onsets share the error of HSE06's gap. In our tests on 44 magnetic insulators of 3d metals, HSE06 missed the measured gap, mostly an edge of absorption, by 0.7 eV on average, and was usually too wide.", "Coordinates of k are in the reciprocal axes of the conventional cell.", "The remaining notes are on the crystal's structure and ground state.", "In our tests on oxides, the gap in r²SCAN with a U missed measured ones by 0.5 eV on average, and was about as often too wide as too narrow.", "r²SCAN+U can choose the wrong magnetic order, or give one to a crystal that really has none."], "values": {"refractive_index_at_long_wavelengths": 1.72, "electronic_permittivity": 2.95, "refractive_index_at_589_nm": 1.74, "refractive_index_at_589_nm_by_polarisation": {"along b": 1.72, "at 10° from a": 1.74, "nearly perpendicular to the ab plane": 1.75}, "birefringence_at_long_wavelengths": 0.024, "birefringence_at_589_nm": 0.026, "abbe_number": 53, "onset_of_direct_absorption_at_1_per_μm_eV": 4.41, "onset_above_band_gap_eV": 0.39, "onset_of_direct_absorption_at_10_per_μm_eV": 6.11, "direct_absorption_at_589_nm_per_μm": 0, "efficiency_of_an_ideal_solar_cell_0.5_μm_thick_by_direct_absorption_percent": 0.0}, "structure": {"cell": {"a": 9.387, "b": 6.874, "c": 10.552, "beta": 109.57}, "sites": [["Sr", "4e", 0.1963, 0.1207, 0.4836], ["Fe", "4e", 0.2145, 0.6061, 0.665], ["Fe", "4e", 0.4187, 0.651, 0.3826], ["P", "4e", 0.0758, 0.6463, 0.3782], ["P", "4e", 0.4648, 0.1709, 0.3295], ["O", "4e", 0.0503, 0.684, 0.9623], ["O", "4e", 0.0722, 0.0826, 0.2274], ["O", "4e", 0.1532, 0.0159, 0.9797], ["O", "4e", 0.1919, 0.6956, 0.3059], ["O", "4e", 0.3634, 0.6536, 0.1412], ["O", "4e", 0.3904, 0.5131, 0.8621], ["O", "4e", 0.3935, 0.2062, 0.1768], ["O", "4e", 0.4347, 0.1584, 0.9142]], "relaxed_in": "r²SCAN+U (U = 2.5 eV on Fe)", "starting_structure": "a calculated one from the Materials Project"}, "ground_state": {"method": "r²SCAN+U", "program": "dft", "energy_above_hull_meV_per_atom": 0, "magnetic_order": "antiferromagnetic"}, "notes_on_the_results": {"notes": ["Every transition is moved up by 0.70 eV, which makes the least direct gap 4.03 eV, as in HSE06. That is also its band gap, to within 0.02 eV.", "The transition across r²SCAN+U's least direct gap, at a point near k = (0.13, 0.11, −0.02), is forbidden or nearly so: its Kane energy 2|p|²/m is under 0.01 eV. No transition at that point up to 3.0 eV higher has a mean Kane energy of 1 eV.", "Direct absorption that is under 1 per μm, but can still matter in a thick piece, begins at the least direct gap of 4.03 eV.", "Some polarisation reaches 1 per μm at 4.39 eV, and at 5.23 eV all of them do, a spread of 0.84 eV. The first polarisation lies at 49° from c and the last at 7° from c, 43° apart. In between, the strongest absorption falls back to 0.19 per μm, at 4.94 eV.", "Up to 11 eV, the mean ε₂, smoothed, has peaks of 0.14 at 4.5 eV and 0.97 at 6.5 eV."]}, "run_times": {"this_property": ["HSE06 single point with band energies (52 atoms, 12 k-points, bands at 9 k-points, spin-polarised): 4.0 min on 32 vCPUs (AMD EPYC).", "r²SCAN+U single point with independent-particle optics, 2 runs (52 atoms, 72 k-points, spin-polarised): 7.3 min (1 k-point for the optics, 138 empty bands) and 72 min (203 empty bands) on 16 vCPUs (AMD EPYC).", "Together these used 23 vCPU-hours."]}}